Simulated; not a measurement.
{"formula": "CaTiSiO5", "space_group": "C2/c", "property": "the elastic constants, and the bulk, shear and Young's moduli", "method": {"name": "small strains, starting from the crystal as relaxed in r²SCAN+D4", "program": "our DFT code", "run_in": "r²SCAN+D4", "as_run": ["Our DFT code strained the relaxed crystal, in r²SCAN+D4."], "by_quantity": ["bulk modulus: r²SCAN+D4, Hill's mean"], "in_general": "The cell is strained slightly along each independent direction, its atoms are relaxed, and the elastic constants are read from the stresses, in the ground state's own method and magnetic order. The moduli are Hill's means for a dense polycrystal at 0 K. They say how a perfect crystal gives at first, and nothing of when it yields or breaks. Our DFT code, VASP or ABINIT gives the forces and stresses, and our own scripts fit the constants to them. Outside our DFT code they also relax the atoms, and they correct VASP's stress for its cutoff."}, "notes": ["Our DFT code strained the relaxed crystal, in r²SCAN+D4."], "values": {"bulk_modulus_in_GPa": 139, "shear_modulus_in_GPa": 75, "Young's_modulus_in_GPa": 191}, "structure": {"cell": {"a": 6.549, "b": 8.682, "c": 7.014, "beta": 113.71}, "sites": [["Ca", "4e", 0, 0.3301, 0.25], ["Ti", "4a", 0, 0, 0], ["Si", "4e", 0, 0.6811, 0.25], ["O", "4e", 0, 0.0708, 0.25], ["O", "8f", 0.1023, 0.2123, 0.6172], ["O", "8f", 0.185, 0.4351, 0.9114]], "relaxed_in": "r²SCAN+D4", "starting_structure": "a calculated one from the Materials Project"}, "notes_on_the_results": {"notes": ["Elastic constants in GPa (atoms relaxed under strains of about 1%, x along a and y in the plane of a and b): C₁₁ = 215, C₁₂ = 81.5, C₁₃ = 66.5, C₂₂ = 335, C₂₃ = 92.1, C₃₃ = 259, C₄₄ = 53.1, C₅₅ = 107, C₆₆ = 71.2, C₁₅ = 49.1, C₂₅ = 8.4, C₃₅ = −17.9, C₄₆ = 27.4.", "A polycrystal, by Hill's mean: bulk modulus 139 GPa, shear modulus 75.2 GPa, Young's modulus 191 GPa, Poisson's ratio 0.27.", "A scan of these strained cells with the program dftd4 found no sharp step in D4."]}, "run_times": {"this_calculation": ["Our DFT code, r²SCAN+D4 relaxation in a fixed cell for the elastic constants, 9 runs (16 atoms, 96 k-points): from 5 s (2 steps) to 29 s (6 steps) on 16 vCPUs, summing to 94 s.", "dftd4, D4 dispersion coefficients under strain (16 atoms): 2 s on 4 vCPUs (AMD EPYC).", "Together these used 25 vCPU-minutes."]}}